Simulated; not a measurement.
{"formula": "CrSi4P4", "space_group": "P1", "property": "magnetic ground state among collinear orders", "method": {"name": "r²SCAN", "program": "dft", "known_error": "On metals of V to Ni other than oxides and halides in our tests, it told rightly whether a magnet has a net moment or is an antiferromagnet in 82 of 96, made strong magnets' net moments 14% too large on average, and gave moments to 13 of 22 that have no magnetic order. Its competing phases and elements may have used one too. Put on one zero, their energies agreed within 0.13 meV per atom in nine of ten, but about one magnetic run in fifty ended in another state."}, "notes": ["The moments are spins alone, and a site's is that within a sphere whose radius is about 0.4 of its atom's shortest bond.", "A label such as Si2 counts that element's sites, in the structure's order.", "r²SCAN puts the magnetic metals Cr, Fe and Co too low in energy beside many of their compounds, so one that has been made can seem unstable, most of all where that element is among its competing phases.", "r²SCAN can give a metal moments that are too large, or that the real one lacks, and can choose the wrong order."], "caution": "Some of these results are doubtful; see the notes after them.", "structure": {"cell": {"a": 4.979, "b": 5.683, "c": 6.216, "alpha": 85.81, "beta": 68.34, "gamma": 70.72}, "sites": [["Cr", "1a", 0, 0, 0], ["Si", "1a", 0.2335, 0.3336, 0.4299], ["Si", "1a", 0.3561, 0.5819, 0.8767], ["Si", "1a", 0.6684, 0.7612, 0.2238], ["Si", "1a", 0.8401, 0.9582, 0.6859], ["P", "1a", 0.159, 0.0053, 0.3179], ["P", "1a", 0.3406, 0.2183, 0.7534], ["P", "1a", 0.6152, 0.4017, 0.121], ["P", "1a", 0.7629, 0.6302, 0.5607]], "relaxed_in": "r²SCAN", "starting_structure": "a calculated one from the Alexandria database"}, "values": {"magnetic_order": "ferromagnetic", "kind_of_order_is_decided_in_this_method": true, "net_moment_μB_per_formula_unit": 2.0, "magnetisation_T": 0.15, "site_moments_μB": {"Cr": 2.13, "Si2": -0.03, "Si3": -0.03, "Si4": -0.04}, "spin_polarisation_at_fermi_level_percent": -100, "whole_band_gap_of_the_insulating_spin_eV": 1.65, "list_of_orders": [{"order": "parallel spins", "energy_meV_per_magnetic_atom": 0}, {"order": "spins opposed in none of the Cr–Cr pairs at 4.98 Å, half at 5.68 Å and none at 6.22 Å", "energy_meV_per_magnetic_atom": 23}, {"order": "spins opposed in none of the Cr–Cr pairs at 4.98 Å, all at 5.68 Å and none at 6.22 Å", "energy_meV_per_magnetic_atom": 39}, {"order": "spins opposed in all of the Cr–Cr pairs at 4.98 Å, all at 5.68 Å and all at 6.22 Å", "energy_meV_per_magnetic_atom": 46}]}, "ground_state": {"method": "r²SCAN", "program": "dft", "energy_above_hull_meV_per_atom": 36}, "notes_on_the_results": {"notes": ["By their coarse meshes of k-points, the list's energies can be several meV off.", "The polarisation is averaged over about 0.1 eV, and is negative since it favours the minority spin.", "This is the lowest state found from ten collinear starts. The list's distances and energies, per Cr, are from rougher runs with fewer k-points, on the structure relaxed from parallel spins. With the two compared states relaxed and with the full k-points, the best other state of short period (spins opposed in none of the pairs at 4.98 Å, all at 5.68 Å and none at 6.22 Å) lies 31 meV per Cr higher. An order that turns over less often, as with two layers up and two down, or unevenly, as with one spin in four, lies closer to parallel spins, at +18.6 meV per Cr with the full k-points, but isn't counted as the best other state. The list leaves out further states, from +71 up.", "It is a half-metal, with its gap in the majority spin."]}}